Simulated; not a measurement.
{"formula": "Ti2Mn4Ga3C3", "space_group": "C2/c", "property": "plasma frequency and Fermi velocity", "method": {"name": "r²SCAN", "program": "The DFT code and BoltzTraP2 26.3.1", "known_error": "In our tests on 28 metals, its plasma frequencies missed the measured ones by 13% in the median and were mostly too high, most of all in the magnets Fe and FeSn, at 1.7 and 2.6 times the measured."}, "notes": ["BoltzTraP2 interpolated the bands from 1469 irreducible k-points. The sums over the Fermi surface are at 300 K, without spin–orbit coupling. The plasma frequency is Drude's, unscreened. All electrons are taken to have one mean free path λ, which isn't calculated. Correlations that make electrons heavier are left out.", "These are the figures of the magnetic order that is given, and can change much with that order.", "The remaining notes are on the crystal's structure and ground state.", "r²SCAN can give a metal moments that are too large, or that the real one lacks, and can choose the wrong order."], "values": {"plasma_frequency_eV": 2.74, "rms_fermi_velocity_1e5_m_per_s": 2.74, "resistivity_times_mean_free_path_1e-16_ohm_m2": 19.9, "lowest_plasma_frequency_eV": 1.81, "highest_plasma_frequency_eV": 3.12, "resistivity_times_mean_free_path_along_best_axis_1e-16_ohm_m2": 16.2, "resistivity_times_mean_free_path_along_worst_axis_1e-16_ohm_m2": 36.1, "spin_polarisation_of_current_percent": 5}, "structure": {"cell": {"a": 8.903, "b": 5.121, "c": 12.998, "beta": 103.2}, "sites": [["Ti", "8f", 0.0507, 0.0829, 0.904], ["Mn", "8f", 0.1115, 0.415, 0.0833], ["Mn", "8f", 0.2228, 0.4179, 0.4167], ["Ga", "4e", 0, 0.5342, 0.25], ["Ga", "8f", 0.1916, 0.1077, 0.2506], ["C", "4c", 0.25, 0.25, 0], ["C", "8f", 0.0839, 0.2515, 0.5]], "relaxed_in": "r²SCAN", "starting_structure": "a calculated one from the Open Quantum Materials Database"}, "ground_state": {"method": "r²SCAN", "program": "dft", "energy_above_hull_meV_per_atom": 78, "magnetic_order": "ferromagnetic"}, "notes_on_the_results": {"notes": ["The plasma frequency is 3.12 eV along a, 3.09 along b and 1.81 normal to the ab plane, with a root mean square of 2.74.", "The resistivity times λ is 16.2 × 10⁻¹⁶ Ω m² along b, 16.3 along a and 36.1 normal to the ab plane, with a harmonic mean of 19.9.", "The mean plasma frequency is 1.99 eV for the majority spin and 1.89 eV for the minority spin, which add in squares. In these sums the two spins have 0.25 and 0.21 states per eV and atom, with root-mean-square velocities of 2.72 and 2.76 × 10⁵ m/s. With one relaxation time, the current's spin polarisation is 5%, in favour of the majority spin."]}, "run_times": {"this_property": ["r²SCAN single point with band energies, 12 runs (24 atoms, 300 k-points, spin-polarised): from 55 s (bands at 198 k-points) to 4.3 min (bands at 262 k-points) on 16 vCPUs, summing to 29 min.", "BoltzTraP2, band interpolation and Boltzmann transport, 4 runs (24 atoms): from 10 s (16 bands, 82 irreducible k-points) to 25 s (16 bands, 1,469 irreducible k-points) on 4 vCPUs (AMD EPYC), summing to 58 s.", "Together these used 7.8 vCPU-hours."]}}